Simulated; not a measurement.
{"formula": "Rb3Ce3USe8", "space_group": "R-3m", "property": "orbital make-up of the electronic states", "method": {"name": "r²SCAN+rVV10, with Löwdin's projections of the states", "program": "our DFT code", "known_error": "In our tests on 61 crystals, our DFT code and VASP agreed within 0.05 eV on a centre and 1 point on a share nine times in ten, but another choice of orbitals often changes a share by 10 to 60% of itself, and typically moves a centre by 0.1 eV, or by 0.3 for an early metal's d and 0.7 for a metal's p."}, "notes": ["Our DFT code projects the states on free atoms' orbitals, made orthogonal by Löwdin's method, and our own script averages over energy, so counts and shares are approximate.", "A shell's centre is the mean energy of the middle 80% of its filled states, over all its element's atoms, and its marks are the means around their 10% and 90% points. Its count includes its share of the bonds, so a formally empty shell has one too.", "Energies are from the valence-band top, and states are counted down to −12 eV, or −17 for Rb 4p, Ce 5d, U 6d and Se 4p. A shell may have gaps between its marks, so its centre is a mean and needn't be a level. Weight in a distant band can pull a mark far out, and the centre too.", "In reality the 5f states of U are much changed by spin–orbit coupling and by correlation, which are left out, so their figures are only a rough guide.", "The shares of the highest filled and the lowest empty state are means over any states that are degenerate with them. Those within 0.3 eV can differ, since a flatter band nearby can outweigh that state.", "The rest of the states lies in shells that aren't named, such as most elements' outer s, or in no orbital, as between the atoms. Most metals' empty p shells aren't projected on, so their neighbours' counts and shares take in part of that weight.", "The d shells of Ce and U are wide enough to take in part of the neighbours' states, so their weight in the filled states can be too high.", "These states are calculated without spin–orbit coupling, which would split Ce 4f, Rb 4p and Se 4p.", "The remaining notes are on the crystal's structure and ground state.", "r²SCAN leaves the 4f electron of trivalent Ce at the Fermi level, which can make an insulator a metal. A partly filled 4f shell has several states in r²SCAN, and a calculation can end in one that is up to 0.1 eV per atom above the lowest.", "A partly filled 5f shell has several states in r²SCAN, and a calculation can end in one that is up to 0.1 eV per atom above the lowest, with another gap and another ranking of the magnetic orders.", "The ground state's moments on uranium are the spins alone, without the orbital moments that spin–orbit coupling brings. The real moments on uranium, and their order, may be quite different, or they may vanish.", "r²SCAN puts the filled 5f levels of uranium too high and the empty ones too low, so the real gap may be much wider than r²SCAN's.", "r²SCAN+rVV10 can choose the wrong magnetic order, or give one to a crystal that really has none."], "caution": "The crystal's structure or ground state is in some doubt; see the notes after the results.", "values": {"filled_shells": {"Rb 4p": {"electrons_per_atom": 6.0, "centre_eV": -11.61, "lower_mark_eV": -12.0, "upper_mark_eV": -11.5}, "Ce 5d": {"electrons_per_atom": 1.7, "centre_eV": null, "lower_mark_eV": null, "upper_mark_eV": -2.3}, "Ce 4f": {"electrons_per_atom": 1.2, "centre_eV": -0.25, "lower_mark_eV": -2.1, "upper_mark_eV": 0.0}, "U 6d": {"electrons_per_atom": 2.3, "centre_eV": null, "lower_mark_eV": null, "upper_mark_eV": -2.6}, "U 5f": {"electrons_per_atom": 2.8, "centre_eV": -1.16, "lower_mark_eV": -2.4, "upper_mark_eV": -0.6}, "Se 4p": {"electrons_per_atom": 4.7, "centre_eV": -2.67, "lower_mark_eV": -3.6, "upper_mark_eV": -1.9}}, "shares_within_0.3_eV_of_the_valence_band_top_percent": {"Ce 4f": 98, "U 5f": 1}, "shares_within_0.3_eV_of_the_conduction_band_bottom_percent": {"U 5f": 74, "Se 4p": 10, "Ce 4f": 9, "Ce 5d": 4, "the rest": 2}, "shares_of_the_highest_filled_state_percent": {"Ce 4f": 100}, "shares_of_the_lowest_empty_state_percent": {"U 5f": 76, "Ce 5d": 9, "Ce 4f": 8, "Se 4p": 5, "the rest": 2}, "other_spins_edge_below_the_valence_band_top_eV": 1.62, "other_spins_edge_above_the_conduction_band_bottom_eV": 0.91, "top_and_bottom_have_opposite_spins": false}, "structure": {"cell": {"a": 8.676, "c": 23.89}, "sites": [["Rb", "9d", 0.5, 0, 0.5], ["Ce", "9e", 0.5, 0, 0], ["U", "3a", 0, 0, 0], ["Se", "6c", 0, 0, 0.2659], ["Se", "18h", 0.1603, 0.8397, 0.0649]], "relaxed_in": "r²SCAN+rVV10", "starting_structure": "a calculated one from the Alexandria database"}, "ground_state": {"method": "r²SCAN+rVV10", "program": "our DFT code", "energy_above_hull_meV_per_atom": null, "magnetic_order": "ferromagnetic", "kind_of_order_is_decided_in_this_method": false}, "notes_on_the_results": {"notes": ["Part of Ce 5d lies far down, among the s bands, which pull its lower mark down to −11.5 eV, and can pull its centre too, which comes out at −3.70 eV, so neither is given as a value.", "Part of U 6d lies far down, among the s bands, which pull its lower mark down to −12.8 eV, and can pull its centre too, which comes out at −4.36 eV, so neither is given as a value.", "The highest energy at which Rb 4p holds most of the states is −11.28 eV, and the next band begins 7.10 eV above that.", "The remaining notes are on the crystal's structure and ground state.", "The magnetic order is undecided, since the lowest states are too close to rank with confidence.", "An order of the f orbitals strains the crystal by up to 0.2%, which is averaged out in the structure that is given.", "The f electrons can settle in several states here, and a plain start needn't reach the lowest. So after a first relaxation and search of the magnetic orders, our DFT code searched for it, on coarse settings and with no symmetry imposed. The r²SCAN+rVV10 structure and order were then found again, starting from that search's orbitals, which may have less symmetry than the structure that is given. A lower state may still exist, as in a larger cell. The crystal isn't compared with competing phases, since their orbitals weren't searched in that way. The ground state wasn't run with spin–orbit coupling, since such a run can't be started from chosen orbitals here."]}, "run_times": {"this_property": ["Our DFT code, r²SCAN+rVV10 single point with density of states (15 atoms, 80 k-points, 504-point k-mesh for the density of states, spin-polarised): 25 min on 16 vCPUs (Intel Xeon)."]}}